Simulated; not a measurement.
{"formula": "MgZnMoO4", "space_group": "Imma", "property": "refractive index and optical absorption", "method": {"name": "r²SCAN+U by independent particles, moved to HSE06's gap, without excitons, local fields, phonons or spin–orbit coupling", "program": "dft", "known_error": "We have no test on magnets, and in our tests on 54 other crystals with direct gaps over 1.2 eV, it missed the refractive index measured below the gap by 3% on average."}, "notes": ["Those differ slightly, which adds to the error of any difference between the runs, and can by itself fail a check.", "In a magnet one shift for all transitions is crude, and those within an ion's own shell, which colour many such crystals, are missing.", "The onsets share the error of HSE06's gap. In our one test on a magnet of a 4d or 5d metal HSE06's gap was about 2 eV wider than the measured one, and in 44 magnetic insulators of 3d metals it missed by 0.7 eV on average.", "Coordinates of k are in the reciprocal axes of the conventional cell.", "The remaining notes are on the crystal's structure and ground state.", "The gap in r²SCAN+U may be too narrow, but a U on Mo or W can also open a gap in a crystal that is really a metal.", "r²SCAN+U can choose the wrong magnetic order, or give one to a crystal that really has none."], "caution": "Some of these results are doubtful; see the notes after them.", "structure": {"cell": {"a": 6.059, "b": 5.993, "c": 8.604}, "sites": [["Mg", "4c", 0.25, 0.25, 0.25], ["Zn", "4e", 0, 0.25, 0.6335], ["Mo", "4a", 0, 0, 0], ["O", "8h", 0, 0.0143, 0.2307], ["O", "8i", 0.2393, 0.25, 0.0073]], "relaxed_in": "r²SCAN+U (U = 2.7 eV on Mo)", "starting_structure": "a calculated one from the Alexandria database"}, "values": {"refractive_index_at_long_wavelengths": 2.14, "electronic_permittivity": 4.56, "refractive_index_at_589_nm": 2.3, "refractive_index_at_589_nm_by_polarisation": {"along a": 2.16, "along b": 2.16, "along c": 2.56}, "birefringence_at_long_wavelengths": 0.199, "birefringence_at_589_nm": 0.399, "abbe_number": null, "onset_of_direct_absorption_at_1_per_μm_eV": 1.93, "onset_above_band_gap_eV": 0.38, "onset_of_direct_absorption_at_10_per_μm_eV": 3.84, "direct_absorption_at_589_nm_per_μm": 3.3, "efficiency_of_an_ideal_solar_cell_0.5_μm_thick_by_direct_absorption_percent": 12.3}, "ground_state": {"method": "r²SCAN+U", "program": "dft", "energy_above_hull_meV_per_atom": 17, "magnetic_order": "antiferromagnetic"}, "notes_on_the_results": {"notes": ["Every transition is moved up by 0.32 eV, which makes the least direct gap 1.87 eV, as in HSE06. The band gap in HSE06 is 1.55 eV, and without phonons nothing is absorbed between the two.", "The transition across r²SCAN+U's least direct gap, at the zone-boundary point k = (0, 0, 1), is forbidden or nearly so: its Kane energy 2|p|²/m is under 0.01 eV. No transition at that point up to 3.0 eV higher has a mean Kane energy of 1 eV.", "Some polarisation reaches 1 per μm at 1.89 eV, and at 2.00 eV all of them do, a spread of 0.11 eV. By axis, it is first reached at 1.98 eV along a, 1.89 eV along b and 2.00 eV along c.", "Up to 9 eV, the mean ε₂, smoothed, has 5 peaks, of which the lowest in energy and the most prominent are 0.86 at 2.2 eV, 3.4 at 4.2 eV, 4.2 at 7.1 eV and 4.8 at 8.4 eV.", "Light of 589 nm lies above the direct gap, so the index there is the real part of a complex one, which we haven't tested and which can change fast with the wavelength. The mean index doesn't rise from 656 nm to 486, where it is 2.30 and 2.18, so it has no Abbe number.", "Sunlight (AM1.5G) offers 27.3 mA/cm² above the band gap of 1.55 eV, of which a film 500 nm thick on a mirror, with no reflection at its front, absorbs 10.9 by direct transitions. With only the radiative loss of a perfect absorber with that gap, a film's efficiency would be 12.3%. With so indirect a gap a real film also absorbs with a phonon's help, as silicon does, and could be far more efficient.", "HSE06 can hold up moments and open a false gap in a compound of a 4d or 5d metal that is really a metal, as many ruthenates and molybdates are.", "The remaining notes are on the crystal's structure and ground state.", "A U works against bonds between atoms of Mo or W, and favours moments in their place: in our tests with r²SCAN, it removed the pairs of MoO₂'s measured structure, and took the real La₂Mo₂O₇ from 9 to 67 meV per atom above the hull. Here such atoms have moments and lie near enough to bond, so those moments, the structure and any gap may be false, and the crystal may seem more stable than it is."]}, "run_times": {"this_property": ["HSE06 single point with band energies (14 atoms, 48 k-points, bands at 2 k-points, spin-polarised): 26 s on 16 vCPUs (AMD EPYC).", "PBEsol+U single point, 2 runs (14 atoms, 16 k-points, spin-polarised): 6 to 8 s each on 4 vCPUs (AMD EPYC).", "PBEsol+U search for the lowest filling of the orbitals (14 atoms, 16 k-points, spin-polarised, light settings): 28 s on 4 vCPUs (AMD EPYC).", "HSE06 single point with band energies (14 atoms, 48 k-points, bands at 2 k-points, spin-polarised): 94 s on 16 vCPUs (AMD EPYC).", "r²SCAN+U single point with independent-particle optics, 2 runs (14 atoms, 288 k-points, spin-polarised): 30 s (1 k-point for the optics, 30 empty bands) and 6.2 min (47 empty bands) on 16 vCPUs (AMD EPYC).", "Together these used 2.4 vCPU-hours."]}}